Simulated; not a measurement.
{"conductor": "Ru (hcp)", "boundary": "(11-22)[1-100] symmetric tilt boundary", "disorientation_deg": 65, "guest": "N", "series": ["The resistance that guests add to the (11-22)[1-100] symmetric tilt boundary of Ru (hcp)", "The resistance that N adds to conductors' grain boundaries"], "method": "Landauer transmission at zero bias between two semi-infinite perfect crystals, from plane-wave PAW DFT in our DFT code, in r²SCAN, PBEsol and LAK (the meta-GGA of Lebeda, Aschebrock and Kümmel), all on one structure. The junction's potential comes from a slab of 87 atoms, with about 15 Å or more of each crystal, k-points that span 38 Å or more, a Gaussian smearing of 0.1 eV and no search for lower electronic states. Each crystal's potential comes from a bulk run of its own. The plane waves fade out smoothly around 510 eV in r²SCAN, 480 eV in PBEsol and 570 eV in LAK. The conductance per area, G, is averaged over the electrons' energies at 300 K, with the atoms at rest, and is summed over 671 inequivalent k-points in r²SCAN, which the program refined. With G₁ and G₂ the perfect crystals' ballistic conductances, the specific resistance is 1/G − (1/G₁ + 1/G₂)/2, a formula that takes the arriving electrons' directions to be randomised. 1 fΩ m² is 10⁻¹⁵ Ω m². Those sizes and methods are of the cell with 4.23 guests per nm². The clean boundary has the same cutoffs, in its own repeat.", "structure_found_by": "The clean boundary is flat, ordered and at 0 K. 2,347 trials on interatomic potentials, ranked by the learned potential PET-MAD, proposed its forms. r²SCAN relaxed the best in a periodic bicrystal, whose boundaries are about 13 Å apart, and this is the lowest that ended soundly, or the simplest that ties with it. It was then set between two perfect crystals at r²SCAN's lattice, which were held at the offset of that bicrystal's grains, and r²SCAN relaxed the 20 Å between them again, in a slab with about 7 Å or more of each. At 1.06 guests per nm², a learned potential proposed the guest's sites, r²SCAN relaxed 7 of them, and the lowest sound one was taken. Each denser cell starts from that site in a smaller repeat, with no new search, so it needn't be the lowest form at its coverage, and whether it would form wasn't calculated. Every cell was relaxed as a bicrystal with guests at one of its two boundaries, whose grains could part and slide, and then between perfect crystals as the clean one was. The guests are an ordered array, and not a random one. The dilute guest had no moment over 0.1 μB, so no cell has spin.", "tests": "On 15 ordered grain boundaries in 11 conductors, 25 Å of each crystal in the slab changed the resistance by at most 0.5%. Relaxing a region about 10 Å thicker around each of those boundaries changed its resistance by at most 2%. As a second code, SIESTA with TBtrans repeated 200 of our smaller ordered boundaries in PBEsol, on the same structures and by the same formula. Of those, 95 had a guest, and 183 were drawn at random. It gave no result on 2 more. Our DFT code's whole resistance differed from SIESTA's by a median 1.3%, and by at most 20%. In seven null tests, in which the guest was the host's own atom in a shaken supercell, the resistance came within 1.5% of the clean boundary's, and our margin for a real change is twice that. Without the refined run, what the guests add in the main method moved by a median 0.2% of the clean boundary's resistance, and by at most 3%, in 51 cells of 19 cases. A null test at copper's coherent twin was then 3.6% off, so without that run the margin is 7% at a boundary that reflects under a tenth.", "lab_check": "We found no usable measurement of what a known amount of an impurity adds to a boundary's resistance. On elemental metals' clean boundaries this method missed its lab check, as in earlier studies, since real polycrystals resisted up to several times as much.", "the_dilute_site": {"about": "In r²SCAN and RPBE, on r²SCAN's structures, scaled to each method's lattice, at a fixed length and at 0 K. A negative energy favours the boundary over the guest's lowest site in the bulk. No such energy is given in PBEsol, where another form or spin state of the guest at this boundary lies over 0.05 eV below this one. In 20 tests, twice the area moved such an energy by about 0.04 eV on average (3 to 6% of the mean size), and by 0.2 eV at most. The lab check above isn't of these energies.", "sort": "an added atom", "distance_from_the_boundary's_plane_A": 0.0, "segregation_energy_eV": {"r²SCAN": -0.66, "RPBE": -0.63}}, "by_coverage": [{"guests_per_nm2": 1.06, "guests'_spacing_along_their_rows_and_between_those_A": [10.1, 9.3], "doubts": ["Some of these results are doubtful; see the notes after them."], "results": {"r²SCAN": {"specific_resistance_fOhm_m2": 0.44, "conductance_per_fOhm_m2": 0.9661, "perfect_crystal's_ballistic_conductance_per_fOhm_m2": 1.68, "percent_of_channels_reflected": 42.5, "program's_estimate_of_the_k_sum's_error_in_the_conductance_percent": 0.9}, "PBEsol": {"specific_resistance_fOhm_m2": 0.442, "conductance_per_fOhm_m2": 0.961, "perfect_crystal's_ballistic_conductance_per_fOhm_m2": 1.67, "percent_of_channels_reflected": 42.5, "program's_estimate_of_the_k_sum's_error_in_the_conductance_percent": 0.9}, "LAK": {"specific_resistance_fOhm_m2": 0.441, "conductance_per_fOhm_m2": 0.9662, "perfect_crystal's_ballistic_conductance_per_fOhm_m2": 1.68, "percent_of_channels_reflected": 42.6, "program's_estimate_of_the_k_sum's_error_in_the_conductance_percent": 0.9}}, "clean_boundary's_specific_resistance_fOhm_m2": {"r²SCAN": 0.392, "PBEsol": 0.394, "LAK": 0.394}, "added_resistance_fOhm_m2": {"r²SCAN": 0.048, "PBEsol": 0.049, "LAK": 0.048}, "added_as_percent_of_the_clean": {"r²SCAN": 12, "PBEsol": 12, "LAK": 12}, "agreement": "All 3 methods with a value have it raise the resistance, by 12%.", "in_r²SCAN": {"guest's_neighbours_within_1.25_times_its_shortest_bonds_A": {"Ru": [1.9, 1.96, 1.96, 1.99, 1.99]}, "widening_over_the_clean_boundary_A": 0.05, "grains'_slide_from_the_start_A": 0.0, "largest_change_in_a_distance_under_3.5_A_from_the_start_A": 0.01, "guest's_Bader_charge_e": -1.07}, "notes_on_the_results": {"doubts": ["In r²SCAN and PBEsol and LAK this cell or the clean one lacks the second, refined self-consistent run, so their difference is less sure."]}}, {"guests_per_nm2": 4.23, "guests'_spacing_along_their_rows_and_between_those_A": [4.7, 5.0], "doubts": ["Some of these results are doubtful; see the notes after them."], "results": {"r²SCAN": {"specific_resistance_fOhm_m2": 0.542, "conductance_per_fOhm_m2": 0.8784, "perfect_crystal's_ballistic_conductance_per_fOhm_m2": 1.68, "percent_of_channels_reflected": 47.6, "program's_estimate_of_the_k_sum's_error_in_the_conductance_percent": 0.7}, "PBEsol": {"specific_resistance_fOhm_m2": 0.546, "conductance_per_fOhm_m2": 0.8732, "perfect_crystal's_ballistic_conductance_per_fOhm_m2": 1.67, "percent_of_channels_reflected": 47.7, "program's_estimate_of_the_k_sum's_error_in_the_conductance_percent": 0.7}, "LAK": {"specific_resistance_fOhm_m2": 0.542, "conductance_per_fOhm_m2": 0.8802, "perfect_crystal's_ballistic_conductance_per_fOhm_m2": 1.68, "percent_of_channels_reflected": 47.7, "program's_estimate_of_the_k_sum's_error_in_the_conductance_percent": 0.7}}, "clean_boundary's_specific_resistance_fOhm_m2": {"r²SCAN": 0.392, "PBEsol": 0.394, "LAK": 0.394}, "added_resistance_fOhm_m2": {"r²SCAN": 0.15, "PBEsol": 0.152, "LAK": 0.148}, "added_as_percent_of_the_clean": {"r²SCAN": 38, "PBEsol": 39, "LAK": 38}, "agreement": "All 3 methods with a value have it raise the resistance, by 38% to 39%.", "in_r²SCAN": {"guest's_neighbours_within_1.25_times_its_shortest_bonds_A": {"Ru": [1.9, 1.97, 1.97, 1.98, 1.98]}, "widening_over_the_clean_boundary_A": 0.22, "grains'_slide_from_the_start_A": 0.01, "largest_change_in_a_distance_under_3.5_A_from_the_start_A": 0.16, "guest's_Bader_charge_e": -1.07}, "notes_on_the_results": {"doubts": ["In r²SCAN and PBEsol and LAK this cell or the clean one lacks the second, refined self-consistent run, so their difference is less sure."]}}], "the_boundary": {"about": "In r²SCAN, for the clean boundary in the periodic bicrystal. A bond joins atoms within 3.24 Å. An atom is disturbed if its neighbours lie, as a root mean square, over a tenth of the shortest bond from their places in either grain.", "lattice_constants_A": [2.704, 2.704, 4.262], "energy_J_m2": 0.768, "excess_volume_A3_per_A2": 0.13, "repeat's_area_A2": 23.6, "the_boundary's_plane_is": "a mirror", "disturbed_atoms_per_nm2": 25.4, "net_bonds_missing_per_nm2": 8.5, "shortest_distances_A": {"bicrystal": {"Ru–Ru": 2.5}, "bulk": {"Ru–Ru": 2.64}}}, "structure_at_4.23_guests_per_nm2": {"guest's_place_among_the_atoms_between_counted_from_0": 18, "repeat_in_the_plane_A": [[4.6836, 0.0, 0.0], [0.0, 5.0477, 0.0]], "lower_crystal": {"fills_the_heights_below_A": 2.92, "vectors_A": [[4.6836, 0.0, 0.0], [0.0, 5.0477, 0.0], [-2.3418, 0.7243, 1.1417]], "atoms_A": [["Ru", 1.559, 2.703, 4.632], ["Ru", 3.121, 0.903, 5.774]]}, "atoms_between_A": [["Ru", 3.122, 4.505, 3.489], ["Ru", 3.901, 1.981, 3.49], ["Ru", 0.78, 0.183, 4.636], ["Ru", 1.56, 2.709, 4.632], ["Ru", 3.12, 0.909, 5.775], ["Ru", 3.9, 3.431, 5.773], ["Ru", 0.78, 1.624, 6.906], ["Ru", 1.563, 4.151, 6.912], ["Ru", 3.12, 2.366, 8.06], ["Ru", 3.894, 4.887, 8.068], ["Ru", 0.767, 3.081, 9.167], ["Ru", 1.565, 0.564, 9.189], ["Ru", 3.908, 1.284, 10.364], ["Ru", 3.141, 3.796, 10.371], ["Ru", 1.568, 2.051, 11.415], ["Ru", 0.731, 4.438, 11.456], ["Ru", 3.946, 2.708, 12.801], ["Ru", 3.263, 0.15, 12.801], ["N", 1.432, 0.659, 12.801], ["Ru", 0.731, 4.438, 14.145], ["Ru", 1.569, 2.051, 14.187], ["Ru", 3.141, 3.796, 15.231], ["Ru", 3.908, 1.284, 15.238], ["Ru", 1.565, 0.564, 16.412], ["Ru", 0.767, 3.08, 16.435], ["Ru", 3.895, 4.887, 17.533], ["Ru", 3.12, 2.366, 17.541], ["Ru", 1.563, 4.151, 18.69], ["Ru", 0.78, 1.624, 18.696], ["Ru", 3.9, 3.431, 19.828], ["Ru", 3.12, 0.909, 19.826], ["Ru", 1.56, 2.708, 20.969], ["Ru", 0.781, 0.183, 20.965], ["Ru", 3.901, 1.981, 22.112], ["Ru", 3.122, 4.505, 22.113]], "upper_crystal": {"fills_the_heights_above_A": 22.682, "vectors_A": [[-4.6836, 0.0, 0.0], [0.0, -5.0477, 0.0], [2.3418, -0.7243, 1.1417]], "atoms_A": [["Ru", 3.121, 0.903, 19.828], ["Ru", 1.56, 2.702, 20.969]]}}, "run_times": ["r²SCAN relaxation between two leads, in our DFT code (58 atoms): 11 s on one H200.", "r²SCAN relaxation of a bicrystal and its third vector, in our DFT code, 2 runs (176 to 177 atoms): 181 to 652 s each on 32 vCPUs (AMD EPYC 9755, Intel Xeon).", "r²SCAN relaxation between two leads, in our DFT code, 2 runs (59 to 233 atoms): 211 to 1,503 s each on 32 vCPUs (Intel Xeon).", "r²SCAN transmission in our DFT code, 3 runs (86 to 345 atoms): 42 to 671 s each on one H100.", "PBEsol transmission in our DFT code, 3 runs (86 to 345 atoms): 59 to 621 s each on one H100.", "LAK transmission in our DFT code, 2 runs (87 to 345 atoms): 101 to 918 s each on one H100.", "LAK transmission in our DFT code (86 atoms): 782 s on 32 vCPUs (AMD EPYC 9755).", "r²SCAN relaxation of a bicrystal and its third vector, in our DFT code, 2 runs (44 to 45 atoms): 34 to 350 s each on 16 vCPUs (Intel Xeon)."]}